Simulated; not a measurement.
{"kind": "the pinning of a ferroelectric domain wall by a point defect", "material": "HfO₂", "phase": "the polar orthorhombic phase (Pca2₁), with its long axis a, its polar and spacer layers of oxygen stacked along b, and its polar axis c. Its non-polar parent is taken as the cubic fluorite", "condition": "on its own relaxed lattice", "wall": "180° wall on (010), with the tetragonal pattern reversed and the polar layers in register, which is locally Pbca", "domains": "B is A under the operation (a,b,−c) about a cation's site of the cubic fluorite. The tetragonal pattern is the oxygen columns' alternating shift along a.", "route": "As the wall moves, the threefold oxygens pass through the cations' plane, into the next tetrahedron along c. A layer that is half switched shears towards the monoclinic phase, and isn't counted as a form of this wall.", "defect": "Sr in place of Hf, with a charge of −2", "site": "at (0, 0, 0) of the non-polar parent's cell", "method": "Plane-wave PAW DFT at 0 K, with no applied field and no zero-point energy, in our DFT code, whose builds are named with the runs below. The main method is r²SCAN+rVV10, on whose forces the structures were relaxed. The periodic cell has 168 sites and two walls, and is 35 Å long. Its vectors are held at the clean cell's, midway through a step. The defect repeats every 7.3 Å along the wall, one to 53 Å², and every energy is for that area. A uniform background balances its charge, with no correction. Its images make a charged sheet, whose field can attract a wall that is more polarisable than a domain. One wall was put at 4 places, 5.0 Å apart. At each, the defect began on its own site, wherever the switching had carried that, and its diffusion wasn't searched. Deep in a domain the defect lies 11.3 Å or more from either wall. Each time DFT relaxed it, the learned potential PET-MAD then relaxed 11 shaken copies, and DFT tried the lowest other forms that it found, and those from the wall's other places, if any. PET-MAD also relaxed up to 12 starts each time with one nearby oxygen moved by about 1 Å. DFT tried up to three low forms from those, and any like forms from the other places, short of a hop, which lowered none of the structures. A wall's stated distance leaves out any slide or lean of under a fifth of a step. At its lowest place, the host's moves and any empty site count from a clean cell whose wall lies only about there, which can shift them by 0.1 Å or more. A climbing elastic band joins each place to the next. It began on the clean wall's path, and on another too where PET-MAD found a lower one from other orders of the moving rows. The values in r²SCAN, PBEsol, LDA and HSE06 are single points on the main method's structures, stretched to each one's own lattice, which tend to agree better than separate relaxations would. Our DFT code's energies are on a shifted 2×2×1 k-mesh, at a cutoff of 540 eV (510 in HSE06). Its search for lower electronic states was on for each of those points, which were closed shells, without spin.", "numerical_checks": "For 55 cases in AlN, GaN and ZnO, a cell of 1.5 or 2 times the area, with longer columns, changed 54 bindings by 0.012 eV on average (7% of their mean size, and 0.15 eV at most, though some under 0.04 eV rose by half or more), and one by 0.22 eV, or 46% (GaN's N vacancy with a charge of +3, which took another form in the wider cell). But the barrier through the defect, less the clean wall's, fell in 46 of the 47 that have one, on average by about 100% of its mean size, and in nine enough to change its sign. For three defects in PbTiO₃, at 2.25 times the area, those two changes were 27% and 87%. For six at HfO₂'s Pbca wall, at twice the area, they were 7% and 104%, and for a charged vacancy the second changed sign. At another of HfO₂'s (010) walls three bindings fell by 8 to 38%, most for a charged vacancy that had held the wall partway through a step. So barriers, and such bindings, hold only for the cell that is named. Other walls of fluorites, and the niobates, hadn't been compared so. In 16 cases VASP's bindings on the same structures differed by 4% on average. Three times as many shaken copies changed none of 15 defects in AlN, HfO₂ and PbTiO₃ by over 1 meV, but shakes can miss a lower form altogether. Only fluorites can have had such starts, and the method says if they did. ", "series": ["The 180° wall on (010), with the tetragonal pattern reversed and the polar layers in register, which is locally Pbca, moving so that the threefold oxygens pass through the cations' plane, into the next tetrahedron along c, in HfO₂, on its own relaxed lattice, with a defect at (0, 0, 0) of the non-polar parent's cell, in a supercell of 168 sites, changing the defect", "The 180° wall on (010), with the tetragonal pattern reversed and the polar layers in register, which is locally Pbca, moving so that the threefold oxygens pass through the cations' plane, into the next tetrahedron along c, in HfO₂, with Sr in place of Hf, with a charge of −2, at (0, 0, 0) of the non-polar parent's cell, changing the cell's width", "The 180° wall on (010), with the tetragonal pattern reversed and the polar layers in register, which is locally Pbca, moving so that the threefold oxygens pass through the cations' plane, into the next tetrahedron along c, with Sr in place of a cation, with a charge of −2, at (0, 0, 0) of the non-polar parent's cell, in a supercell of 168 sites, changing the crystal"], "lab_check": "No measured wall energy, barrier or binding energy was found for HfO₂ or ZrO₂, so these values are unchecked. Of the first twelve 180° walls calculated in Hf₀.₅Zr₀.₅O₂, the main method's lowest is the one that is locally Pbca, which is the one that has been imaged (PMC8814215). That is a weak test, since earlier calculations agree. A preprint's line scans find more La at two of HfO₂'s walls than in the domains (arXiv:2603.15041), and our mark, set beforehand, was that La paired with a vacancy binds by over 0.05 eV at more than half of the walls. It does so at four of the six that were calculated, one of them by only 0.07 eV, and the other two give no binding, since the vacancy hops. That too is weak, as it tests only a sign, and our rule for telling a hop was settled after those runs.", "frame": "The wall lies in the xy plane, with the domain A above it and B below, and a step moves it upwards, so that B grows. From the non-polar parent, A's cations are shifted against its anions towards +x, and B's towards −x, and at a 90° wall both towards +z as well. A row is a line of atoms along x.", "meanings": "The binding energy is how far the lowest of the wall's places lies below the defect deep in the domain that it prefers. It's about zero or negative for a defect that repels the wall. The highest climb is the largest rise from any place to a later one as the wall passes, where steps beyond those calculated are taken to have the clean barrier.", "binding_energy_eV": {"r²SCAN+rVV10": 0.105, "r²SCAN": 0.108, "PBEsol": 0.098, "LDA": 0.094, "HSE06": 0.109}, "energy_deep_in_B_less_that_deep_in_A_eV": {"r²SCAN+rVV10": 0.0, "r²SCAN": 0.0, "PBEsol": 0.0, "LDA": 0.0, "HSE06": 0.0}, "clean_wall's_barrier_eV": {"r²SCAN+rVV10": 0.826, "r²SCAN": 0.856, "PBEsol": 0.806, "LDA": 0.84, "HSE06": 0.93}, "barrier_of_the_step_through_the_defect_upwards_and_downwards_eV": {"r²SCAN+rVV10": [0.919, 0.821], "r²SCAN": [0.972, 0.89], "PBEsol": [0.896, 0.807], "LDA": [0.887, 0.788], "HSE06": [1.036, 0.968]}, "highest_climb_to_pass_the_defect_upwards_and_downwards_eV": {"r²SCAN+rVV10": [1.09, 0.985], "r²SCAN": [1.114, 1.006], "PBEsol": [1.06, 0.962], "LDA": [1.098, 1.004], "HSE06": [1.184, 1.074]}, "agreement": "The methods agree on the sign of the defect's binding energy to the wall, and span 14% of the largest value. The methods include one that is about zero for the barrier of the step through the defect, as the mean of its two directions, less the clean wall's, and span 103% of the largest value. The methods agree on the sign of the highest climb to pass the defect, in the harder direction, less the clean wall's barrier, and span 4% of the largest value.", "as_the_wall_passes": {"states": ["defect deep in A", "wall 8.8 Å below the defect", "top of band 1", "wall 3.8 Å below the defect", "top of band 2", "wall 1.2 Å above the defect", "top of band 3", "wall 6.3 Å above the defect", "defect deep in B"], "energies_eV": {"r²SCAN+rVV10": [0.0, -0.009, 0.728, -0.105, 0.814, -0.007, 0.986, 0.007, 0.0], "r²SCAN": [0.0, -0.011, 0.759, -0.109, 0.863, -0.027, 1.006, 0.006, 0.0], "PBEsol": [0.0, -0.009, 0.721, -0.098, 0.798, -0.009, 0.962, 0.006, 0.0], "LDA": [0.0, -0.007, 0.751, -0.094, 0.793, 0.006, 1.004, 0.007, 0.0], "HSE06": [0.0, -0.012, 0.838, -0.11, 0.927, -0.042, 1.074, 0.005, 0.0]}}, "in_r²SCAN+rVV10": {"clean_wall_energy_mJ_per_m2": -39, "single_domain": {"lattice_Å": {"a": 5.231, "b": 5.018, "c": 5.043}, "change_of_polarisation_as_the_wall_passes_by_Berry_phases_µC_per_cm2": 136.1}, "deep_in_A": {"Sr in place of Hf": {"distances_to_the_nearest_counter_ions_Å": [2.26, 2.32, 2.39, 2.42, 2.44, 2.46, 2.47, 3.11], "Bader_charge": 1.58}, "furthest_move_of_a_host_atom": "O, by 0.35 Å"}, "deep_in_B": {"Sr in place of Hf": {"distances_to_the_nearest_counter_ions_Å": [2.26, 2.32, 2.39, 2.41, 2.44, 2.46, 2.47, 3.11], "Bader_charge": 1.58}, "furthest_move_of_a_host_atom": "O, by 0.35 Å"}, "at_the_lowest_of_the_wall's_places": {"Sr in place of Hf": {"distances_to_the_nearest_counter_ions_Å": [2.27, 2.32, 2.38, 2.41, 2.46, 2.46, 2.48, 3.14], "Bader_charge": 1.58}, "furthest_move_of_a_host_atom": "O, by 0.38 Å"}}, "from_the_last_filled_level_to_the_first_empty_one_on_the_k-mesh_deep_in_A_deep_in_B_and_at_the_lowest_place_eV": {"about": "The charged sheet bends the bands across this cell, which can narrow these by 1 eV or more, and in a squat cell its images can widen them. So they're neither the crystal's gap nor a lone defect's level.", "r²SCAN+rVV10": [4.15, 4.15, 4.15], "HSE06": [5.17, 5.17, 5.17], "with_the_walls_and_no_defect": {"r²SCAN+rVV10": 5.1, "HSE06": 6.25}}, "structure_in_r²SCAN+rVV10": {"about": "The atoms within 3.9 Å of the defect at the lowest of the wall's places, in Å from it.", "atoms": ["Sr 0.000 0.000 0.000", "O 0.714 -0.736 -2.024", "O -1.345 -1.472 1.189", "O 0.768 2.047 -0.948", "O 1.348 -1.580 1.230", "O -1.338 1.348 1.567", "O -2.227 0.600 -0.869", "O 1.358 1.296 1.621", "O -1.812 -1.972 -1.643", "O 3.143 0.575 -0.886", "O 0.536 -3.236 -0.815", "Hf 2.532 2.349 0.113", "Hf -2.535 2.348 0.128", "Hf -2.515 -0.261 2.400", "Hf 2.522 -0.260 2.404", "Hf -0.018 -2.565 2.427", "O 0.678 -0.764 3.447", "Hf 0.012 2.702 2.385", "Hf 0.020 -2.510 -2.634", "Hf -2.545 -0.272 -2.598", "Hf 2.575 -0.295 -2.620", "Hf 0.021 2.708 -2.611", "Hf 2.509 -2.883 0.128", "Hf -2.512 -2.882 0.113"]}, "run_times": ["r²SCAN+rVV10 relaxation of the unit cell in our DFT code, with starts or steps proposed by the learned potential PET-MAD, and its Berry phases (12 atoms): 73 s on 8 vCPUs (AMD EPYC).", "r²SCAN+rVV10 relaxations and elastic bands of a clean wall in our DFT code, with starts or steps proposed by the learned potential PET-MAD (84 atoms): 2,595 s on 8 vCPUs (AMD EPYC).", "r²SCAN+rVV10 single points in our DFT code, with a search for lower electronic states, 2 runs (84 to 168 atoms): 558 to 1,245 s each on 8 vCPUs (AMD EPYC).", "r²SCAN+rVV10 relaxations and elastic bands of the clean wall in the defect's cell, in our DFT code, with starts or steps proposed by the learned potential PET-MAD (168 atoms): 2,444 s on 16 vCPUs (AMD EPYC).", "r²SCAN+rVV10 relaxations of the defect with the wall at one place, in our DFT code, with starts or steps proposed by the learned potential PET-MAD, 6 runs (168 atoms): 247 to 920 s each on 16 vCPUs (AMD EPYC, Intel Xeon).", "r²SCAN+rVV10 relaxations in our DFT code, where the defect's forms at the wall's places differed, from each other's: 5 s on 16 vCPUs (AMD EPYC 9755).", "a search by the learned potential PET-MAD for forms of the defect with one anion moved far, and r²SCAN+rVV10 relaxations in our DFT code of any low ones, 6 runs: 101 to 153 s each on 16 vCPUs (AMD EPYC, Intel Xeon).", "r²SCAN+rVV10 elastic bands of one step of the wall, in our DFT code, with starts or steps proposed by the learned potential PET-MAD, 3 runs (168 atoms): 1,192 to 1,845 s each on 16 vCPUs (AMD EPYC, Intel Xeon, Intel Xeon 6975P-C).", "r²SCAN relaxation of the unit cell in our DFT code, with starts or steps proposed by the learned potential PET-MAD, and its Berry phases (12 atoms): 61 s on 8 vCPUs (AMD EPYC).", "r²SCAN single points in our DFT code, with a search for lower electronic states (168 atoms): 1,211 s on 8 vCPUs (AMD EPYC).", "PBEsol relaxation of the unit cell in our DFT code, with starts or steps proposed by the learned potential PET-MAD, and its Berry phases (12 atoms): 63 s on 8 vCPUs (AMD EPYC).", "PBEsol single points in our DFT code, with a search for lower electronic states (168 atoms): 417 s on 8 vCPUs (AMD EPYC).", "LDA relaxation of the unit cell in our DFT code, with starts or steps proposed by the learned potential PET-MAD, and its Berry phases (12 atoms): 55 s on 8 vCPUs (AMD EPYC).", "LDA single points in our DFT code, with a search for lower electronic states (168 atoms): 275 s on 8 vCPUs (AMD EPYC).", "HSE06 relaxation of the unit cell in our DFT code, with starts or steps proposed by the learned potential PET-MAD (12 atoms): 63 s on 8 vCPUs (AMD EPYC).", "HSE06 single points in our DFT code, with a search for lower electronic states (168 atoms): 107 s on one H200.", "r²SCAN+rVV10 single points in our DFT code, with a search for lower electronic states (168 atoms): 3,078 s on 16 vCPUs (AMD EPYC 9755).", "r²SCAN single points in our DFT code, with a search for lower electronic states (168 atoms): 2,316 s on 16 vCPUs (Intel Xeon).", "PBEsol single points in our DFT code, with a search for lower electronic states (168 atoms): 442 s on 16 vCPUs (AMD EPYC).", "LDA single points in our DFT code, with a search for lower electronic states (168 atoms): 650 s on 16 vCPUs (AMD EPYC 9755).", "HSE06 single points in our DFT code, with a search for lower electronic states (168 atoms): 204 s on one H100."]}